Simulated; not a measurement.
{"formula": "Sr5Bi3F", "space_group": "I4/mcm", "property": "Seebeck coefficient against doping and temperature", "of": {"carriers": "electrons"}, "method": {"name": "Boltzmann equation at a constant relaxation time, on r²SCAN's bands with spin–orbit coupling and without rVV10", "program": "The DFT code and BoltzTraP2 26.3.1", "known_error": "In our tests on six undoped semimetals at 300 K, it had the wrong sign in four, and missed the measured coefficients by 9 to 177 μV/K. In later tests with the DFT code on ScAs and WSi₂, whose bands overlap by over 1 eV, it had the right signs, and missed their small coefficients by up to 7 μV/K. In our tests on 18 doped crystals with gaps under 1 eV in r²SCAN, it missed 76 measured coefficients by 24 μV/K in the median, and nine in ten by under 100."}, "notes": ["BoltzTraP2 interpolated the bands from 83 k-points that symmetry leaves distinct, and misses further points near the edges by about 1 meV.", "Each mass is that of one parabolic band with as many electrons and the same conductivity or Seebeck coefficient. Those are of the electrons alone, and count the undoped crystal's own among them.", "The values without an axis are for grains of all orientations side by side.", "While one sign of carrier conducts, the coefficient depends on how the relaxation time changes with energy, and not on its length. The second set of values has scattering in proportion to the density of states, which in doped crystals missed measurements by more, nearly always falling short, and sometimes had the wrong sign.", "Doping only moves the Fermi level in the static crystal's bands, which is crude at 10²¹ per cm³. Phonon drag and polarons are left out, and whether the crystal can be so doped or so heated isn't calculated.", "The remaining notes are on the crystal's structure and ground state.", "Without spin–orbit coupling, the gap in r²SCAN+rVV10 of a compound of Pb, Bi or Po can be far wider than the real one, as it is in PbTe and Bi₂Te₃.", "With spin–orbit coupling a gap in r²SCAN+rVV10 is usually too narrow, so it needn't be nearer the real one than the gap without."], "caution": "Some of these results are doubtful; see the notes after them.", "values": {"net_doping_per_cm3": [1e+18, 1e+19, 1e+20, 1e+21], "seebeck_coefficient_microvolt_per_K": {"300 K": [-155, -81, -92, -27], "600 K": [-32, -171, -153, -55], "900 K": [14, -77, -192, -78]}, "seebeck_coefficient_with_scattering_by_density_of_states_microvolt_per_K": {"300 K": [-80, 2, 57, -8], "600 K": [-64, -36, 44, -6], "900 K": [-26, -32, 14, 15]}, "seebeck_coefficient_by_axis_microvolt_per_K": {"a": {"300 K": [-139, -72, -96, -39], "600 K": [29, -149, -161, -68], "900 K": [72, -19, -198, -89]}, "c": {"300 K": [-196, -95, -86, 3], "600 K": [-226, -210, -140, -22], "900 K": [-217, -239, -182, -51]}}, "conductivity_over_relaxation_time_1e18_per_ohm_m_s": {"300 K": [0.27, 1.5, 6.4, 33], "600 K": [0.6, 1.1, 5.7, 31], "900 K": [1.5, 1.6, 4.9, 27]}, "conductivity_over_relaxation_time_by_axis_1e18_per_ohm_m_s": {"a": {"300 K": [0.29, 1.4, 5.6, 35], "600 K": [0.68, 1.1, 5.1, 33], "900 K": [1.8, 1.8, 4.6, 29]}, "c": {"300 K": [0.23, 1.6, 8.2, 30], "600 K": [0.43, 1.2, 6.8, 26], "900 K": [0.93, 1.3, 5.3, 23]}}, "undoped_seebeck_coefficient_microvolt_per_K": {"300 K": -11, "600 K": 12, "900 K": 24}, "undoped_seebeck_coefficient_with_scattering_by_density_of_states_microvolt_per_K": {"300 K": -124, "600 K": -61, "900 K": -24}, "undoped_seebeck_coefficient_by_axis_microvolt_per_K": {"a": {"300 K": 38, "600 K": 73, "900 K": 81}, "c": {"300 K": -226, "600 K": -214, "900 K": -213}}, "undoped_conductivity_over_relaxation_time_1e18_per_ohm_m_s": {"300 K": 0.11, "600 K": 0.59, "900 K": 1.5}, "undoped_conductivity_over_relaxation_time_by_axis_1e18_per_ohm_m_s": {"a": {"300 K": 0.14, "600 K": 0.7, "900 K": 1.9}, "c": {"300 K": 0.062, "600 K": 0.38, "900 K": 0.9}}, "undoped_carriers_of_each_sign_per_cm3": {"300 K": 2.3e+17, "600 K": 2.4e+18, "900 K": 1e+19}, "fermi_level_above_the_conduction_band_bottom_eV": {"300 K": [0.03, 0.14, 0.29, 0.48], "600 K": [0.01, 0.09, 0.24, 0.47], "900 K": [-0.01, 0.02, 0.19, 0.45]}, "conductivity_mass_in_electron_masses": {"300 K": [0.11, 0.19, 0.44, 0.84], "600 K": [0.22, 0.27, 0.49, 0.92], "900 K": [0.42, 0.44, 0.59, 1.0]}, "seebeck_mass_in_electron_masses": {"300 K": [0.079, 0.13, 0.7, 0.89], "600 K": [0.17, 0.23, 0.68, 0.93], "900 K": [0.42, 0.45, 0.71, 0.91]}, "highest_power_factor_over_relaxation_time_1e10_W_per_m_K2_s": {"300 K": 7.4, "600 K": 18, "900 K": 25}, "doping_at_that_power_factor_per_cm3": {"300 K": 3e+20, "600 K": 3e+20, "900 K": 4e+20}, "seebeck_coefficient_at_that_power_factor_microvolt_per_K": {"300 K": -74, "600 K": -116, "900 K": -139}, "with_a_coefficient_of_at_least_100_microvolt_per_K": {"highest_power_factor_over_relaxation_time_1e10_W_per_m_K2_s": {"300 K": 0.89}, "doping_at_that_power_factor_per_cm3": {"300 K": 5e+18}, "seebeck_coefficient_at_that_power_factor_microvolt_per_K": {"300 K": -100}}, "gap_of_these_bands_eV": 0.07}, "structure": {"cell": {"a": 9.078, "c": 14.72}, "sites": [["Sr", "4c", 0, 0, 0], ["Sr", "16l", 0.1485, 0.6485, 0.1421], ["Bi", "4a", 0, 0, 0.25], ["Bi", "8h", 0.3449, 0.8449, 0], ["F", "4b", 0, 0.5, 0.25]], "relaxed_in": "r²SCAN+rVV10", "starting_structure": "a guess, made by putting other elements into another crystal's structure, and relaxing or resizing it with learned potentials"}, "ground_state": {"method": "r²SCAN+rVV10", "program": "dft", "energy_above_hull_meV_per_atom": 0, "magnetic_order": "none"}, "notes_on_the_results": {"notes": ["The undoped crystal's own electrons and holes change the coefficient by 10 μV/K or more up to 10¹⁸ per cm³ at 300 K, up to 10¹⁹ at 600 K and up to 10²⁰ at 900 K, and the second set's often at heavier doping and lower temperature too. Those values, of which some even have their sign reversed, hang on the gap, and on giving electrons and holes the same relaxation time. r²SCAN usually makes a gap too narrow. HSE06 gives these bands a gap of 0.01 eV.", "The bands have a gap of 0.07 eV, against a gap of 0.53 eV without spin–orbit coupling. A narrow gap or an overlap can change much with the method, and these results with it.", "Within 0.3 eV of their bottom, the conduction bands have minima at Γ (one valley) and at the zone-boundary point k = (0.5, 0.5, 0) (2 valleys, 0.27 eV higher). Here k is in the reciprocal axes of the conventional cell. Valleys with a barrier of under 15 meV between them count as one.", "The undoped values hang on the gap, and the coefficient above all on the assumption that electrons and holes have the same relaxation time. At 600 and 900 K the two sets disagree even in its sign, so the bands alone don't settle it.", "The highest power factor is sought among the dopings of 10¹⁷ to 10²¹ per cm³ that give the coefficient the carriers' own sign, and leave the Fermi level within 0.5 eV of the gap. At 300 K its coefficient is under 100 μV/K in size, so the carriers' own conduction of heat would leave a poor thermoelectric."]}, "run_times": {"this_property": ["r²SCAN single point, 2 runs (18 atoms): 10 s (16 k-points) and 26 s (75 k-points) on 4 vCPUs (AMD EPYC).", "r²SCAN single point with band energies (18 atoms, 75 k-points, bands at 42 k-points): 52 s on 16 vCPUs (AMD EPYC).", "r²SCAN single point with band energies (18 atoms, 75 k-points, bands at 7 k-points): 27 s on 4 vCPUs (AMD EPYC).", "r²SCAN+SOC single point with band energies, 4 runs (18 atoms, 32 k-points): from 16 s (bands at 12 k-points) to 1.9 min (bands at 49 k-points) on 16 vCPUs, summing to 3.9 min.", "BoltzTraP2, band interpolation and Boltzmann transport (18 atoms, 9 bands, 83 irreducible k-points): 3 s on 4 vCPUs (Intel Xeon).", "BoltzTraP2, band interpolation and search for valleys (18 atoms, 9 bands, 83 irreducible k-points): 2 s on 4 vCPUs (Intel Xeon).", "Together these used 81 vCPU-minutes."]}}